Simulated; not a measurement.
{"series": "Binding of HPO₄²⁻, to give M(III) with 1 × phosphate, at a net charge of +1", "what_changes": "the element M", "about": "These values are gathered from the members' own records, and the series may have further members that aren't given here. A pair of members is compared in the methods that have both. The methods disagree on it if two put it in opposite orders, each by more than any stated margin, and it's otherwise too close to tell if one is within that margin. Signs are counted likewise. A percentage is null where the mean size is within the margin. Agreement between methods doesn't show that they're right.", "quantities": [{"quantity": "log₁₀ K of binding, with 12 outer waters", "methods_and_checks": ["Single points in def2-TZVPD and SMD water, with any CCSD(T) in a local approximation (DLPNO) and near its basis limit, on B3LYP-D4's structures and vibrations of the lowest forms that a learned potential proposed, at 25 °C. Any CCSD(T) has ωB97M-V's outer waters. All methods share their arrangements, which scatter by about 6 kJ/mol a solute, so small differences between members may be chance. Against 553 binding constants that were measured, or follow from measured constants, ωB97M-V's values with 12 outer waters were 2.5 powers of ten off on average (50% of their mean size), with a mean error of +1.8. The other methods' average misses were: PBE0-D3(BJ) 3.3, r²SCAN-D4 2.9, CCSD(T) 2.5 (on 131). Between like-charged cases that differ only in the ion or the ligand, the 2741 changes were off by 67% of their measured mean size, and 92% of the 1754 of a power of ten or more had the right sign. Within one oxidation state, the 2708 changes were off by 67% of their measured mean size, and 92% of the 1736 of a power of ten or more had the right sign. The check of ωB97M-V, whose marks were 2 powers of ten, 50% and 85%, was missed."], "members": [{"member": "Sc", "note": "[Sc(H₂O)₇]³⁺ + HPO₄²⁻ ⇌ [Sc(HPO₄)(H₂O)₅]⁺ + 2 H₂O.", "ωB97M-V": 8.5, "PBE0-D3(BJ)": 9.4, "r²SCAN-D4": 8.3, "CCSD(T)": 10.3}, {"member": "Ti", "note": "[Ti(H₂O)₆]³⁺ + HPO₄²⁻ ⇌ [Ti(H₂PO₄)(OH)(H₂O)₄]⁺ + H₂O.", "ωB97M-V": 5.5, "PBE0-D3(BJ)": 5.7, "r²SCAN-D4": 5.9}, {"member": "V", "note": "[V(H₂O)₆]³⁺ + HPO₄²⁻ ⇌ [V(H₂PO₄)(OH)(H₂O)₄]⁺ + H₂O.", "ωB97M-V": 5.2, "PBE0-D3(BJ)": 6.3, "r²SCAN-D4": 6.3}, {"member": "Cr", "note": "[Cr(H₂O)₆]³⁺ + HPO₄²⁻ ⇌ [Cr(HPO₄)(H₂O)₅]⁺ + H₂O.", "ωB97M-V": 9.6, "PBE0-D3(BJ)": 10.6, "r²SCAN-D4": 9.8}, {"member": "Mn", "note": "[Mn(H₂O)₆]³⁺ + HPO₄²⁻ ⇌ [Mn(H₂PO₄)(OH)(H₂O)₄]⁺ + H₂O.", "ωB97M-V": 10.0, "PBE0-D3(BJ)": 9.9, "r²SCAN-D4": 9.4}, {"member": "Co", "note": "[Co(H₂O)₆]³⁺ + HPO₄²⁻ ⇌ [Co(HPO₄)(H₂O)₅]⁺ + H₂O.", "ωB97M-V": 9.2, "PBE0-D3(BJ)": 9.9, "r²SCAN-D4": 9.8, "CCSD(T)": 11.6}, {"member": "Ga", "note": "[Ga(H₂O)₆]³⁺ + HPO₄²⁻ ⇌ [Ga(H₂PO₄)(OH)(H₂O)₄]⁺ + H₂O.", "ωB97M-V": 2.9, "PBE0-D3(BJ)": 3.4, "r²SCAN-D4": 2.7, "CCSD(T)": 5.1}, {"member": "Y", "note": "[Y(H₂O)₈]³⁺ + HPO₄²⁻ ⇌ [Y(HPO₄)(H₂O)₇]⁺ + H₂O.", "ωB97M-V": 7.7, "PBE0-D3(BJ)": 9.3, "r²SCAN-D4": 8.6}, {"member": "Mo", "note": "[Mo(H₂O)₆]³⁺ + HPO₄²⁻ ⇌ [Mo(HPO₄)(H₂O)₅]⁺ + H₂O.", "ωB97M-V": 6.7, "PBE0-D3(BJ)": 8.1, "r²SCAN-D4": 6.5}, {"member": "Ru", "note": "[Ru(H₂O)₆]³⁺ + HPO₄²⁻ ⇌ [Ru(HPO₄)(H₂O)₅]⁺ + H₂O.", "ωB97M-V": 9.1, "PBE0-D3(BJ)": 9.1, "r²SCAN-D4": 9.1}, {"member": "In", "note": "[In(H₂O)₆]³⁺ + HPO₄²⁻ ⇌ [In(HPO₄)(H₂O)₅]⁺ + H₂O.", "ωB97M-V": 6.9, "PBE0-D3(BJ)": 8.1, "r²SCAN-D4": 7.3, "CCSD(T)": 8.2}, {"member": "La", "note": "[La(H₂O)₉]³⁺ + HPO₄²⁻ ⇌ [La(HPO₄)(H₂O)₇]⁺ + 2 H₂O.", "ωB97M-V": 4.5, "PBE0-D3(BJ)": 6.5, "r²SCAN-D4": 4.7}, {"member": "Ce", "note": "[Ce(H₂O)₈]³⁺ + HPO₄²⁻ ⇌ [Ce(HPO₄)(H₂O)₈]⁺.", "ωB97M-V": 5.6, "PBE0-D3(BJ)": 4.2, "r²SCAN-D4": 5.9}, {"member": "Bi", "note": "[Bi(H₂O)₈]³⁺ + HPO₄²⁻ ⇌ [Bi(H₂PO₄)(OH)(H₂O)₄]⁺ + 3 H₂O.", "ωB97M-V": 5.6, "PBE0-D3(BJ)": 6.4, "r²SCAN-D4": 4.0, "CCSD(T)": 9.1}], "agreement": {"margin": 0.5, "all methods": {"on_each_member's_sign": {"agree": 14, "disagree": 0}, "on_each_pair's_order": {"agree": 67, "disagree": 6, "too_close_to_tell": 18}}, "PBE0-D3(BJ) against ωB97M-V": {"on_each_member's_sign": {"agree": 14, "disagree": 0}, "on_each_pair's_order": {"agree": 70, "disagree": 2, "too_close_to_tell": 19}, "mean_difference": 0.707, "mean_absolute_difference_as_percent_of_the_mean_size": 13.3, "mean_absolute_difference_in_changes_between_members_as_percent_of_their_mean_size": 37.5}, "r²SCAN-D4 against ωB97M-V": {"on_each_member's_sign": {"agree": 14, "disagree": 0}, "on_each_pair's_order": {"agree": 74, "disagree": 1, "too_close_to_tell": 16}, "mean_difference": 0.0929, "mean_absolute_difference_as_percent_of_the_mean_size": 7.1, "mean_absolute_difference_in_changes_between_members_as_percent_of_their_mean_size": 29.0}, "CCSD(T) against ωB97M-V": {"on_each_member's_sign": {"agree": 5, "disagree": 0}, "on_each_pair's_order": {"agree": 9, "disagree": 1}, "mean_difference": 2.24, "mean_absolute_difference_as_percent_of_the_mean_size": 33.8, "mean_absolute_difference_in_changes_between_members_as_percent_of_their_mean_size": 32.3}}}, {"quantity": "log₁₀ K of binding, with no outer waters", "methods_and_checks": ["Single points in def2-TZVPD and SMD water, with any CCSD(T) in a local approximation (DLPNO) and near its basis limit, on B3LYP-D4's structures and vibrations of the lowest forms that a learned potential proposed, at 25 °C. Each species' form was chosen by ωB97M-V, allowing for outer waters, and so needn't be its lowest without them, or in another method. Against 553 binding constants that were measured, or follow from measured constants, ωB97M-V's values with no outer waters were 9.3 powers of ten off on average (185% of their mean size), with a mean error of +9.3. The other methods' average misses were: PBE0-D3(BJ) 10.0, r²SCAN-D4 10.1, LC-ωPBE-D3(BJ) 10.4, CCSD(T) 9.1 (on 188). Between like-charged cases that differ only in the ion or the ligand, the 2741 changes were off by 121% of their measured mean size, and 93% of the 1754 of a power of ten or more had the right sign. Within one oxidation state, the 2708 changes were off by 120% of their measured mean size, and 93% of the 1736 of a power of ten or more had the right sign. The check of ωB97M-V, whose marks were 2 powers of ten, 50% and 85%, was missed."], "members": [{"member": "Sc", "note": "[Sc(H₂O)₇]³⁺ + HPO₄²⁻ ⇌ [Sc(HPO₄)(H₂O)₅]⁺ + 2 H₂O.", "ωB97M-V": 22.9, "PBE0-D3(BJ)": 24.0, "r²SCAN-D4": 24.1, "LC-ωPBE-D3(BJ)": 23.8, "CCSD(T)": 24.7}, {"member": "Ti", "note": "[Ti(H₂O)₆]³⁺ + HPO₄²⁻ ⇌ [Ti(H₂PO₄)(OH)(H₂O)₄]⁺ + H₂O.", "ωB97M-V": 25.4, "PBE0-D3(BJ)": 26.4, "r²SCAN-D4": 27.2, "LC-ωPBE-D3(BJ)": 25.1}, {"member": "V", "note": "[V(H₂O)₆]³⁺ + HPO₄²⁻ ⇌ [V(H₂PO₄)(OH)(H₂O)₄]⁺ + H₂O.", "ωB97M-V": 26.1, "PBE0-D3(BJ)": 27.4, "r²SCAN-D4": 28.8, "LC-ωPBE-D3(BJ)": 26.1}, {"member": "Cr", "note": "[Cr(H₂O)₆]³⁺ + HPO₄²⁻ ⇌ [Cr(HPO₄)(H₂O)₅]⁺ + H₂O.", "ωB97M-V": 25.4, "PBE0-D3(BJ)": 27.3, "r²SCAN-D4": 27.9, "LC-ωPBE-D3(BJ)": 26.1}, {"member": "Mn", "note": "[Mn(H₂O)₆]³⁺ + HPO₄²⁻ ⇌ [Mn(H₂PO₄)(OH)(H₂O)₄]⁺ + H₂O.", "ωB97M-V": 34.0, "PBE0-D3(BJ)": 35.3, "r²SCAN-D4": 36.2, "LC-ωPBE-D3(BJ)": 34.3}, {"member": "Co", "note": "[Co(H₂O)₆]³⁺ + HPO₄²⁻ ⇌ [Co(HPO₄)(H₂O)₅]⁺ + H₂O.", "ωB97M-V": 26.3, "PBE0-D3(BJ)": 28.2, "r²SCAN-D4": 29.0, "LC-ωPBE-D3(BJ)": 27.1, "CCSD(T)": 28.8}, {"member": "Ga", "note": "[Ga(H₂O)₆]³⁺ + HPO₄²⁻ ⇌ [Ga(H₂PO₄)(OH)(H₂O)₄]⁺ + H₂O.", "ωB97M-V": 24.4, "PBE0-D3(BJ)": 25.2, "r²SCAN-D4": 25.2, "LC-ωPBE-D3(BJ)": 24.4, "CCSD(T)": 26.5}, {"member": "Y", "note": "[Y(H₂O)₈]³⁺ + HPO₄²⁻ ⇌ [Y(HPO₄)(H₂O)₈]⁺.", "ωB97M-V": 12.7, "PBE0-D3(BJ)": 12.6, "r²SCAN-D4": 14.3, "LC-ωPBE-D3(BJ)": 11.6}, {"member": "Mo", "note": "[Mo(H₂O)₆]³⁺ + HPO₄²⁻ ⇌ [Mo(HPO₄)(H₂O)₅]⁺ + H₂O.", "ωB97M-V": 23.4, "PBE0-D3(BJ)": 25.3, "r²SCAN-D4": 25.7, "LC-ωPBE-D3(BJ)": 23.8}, {"member": "Ru", "note": "[Ru(H₂O)₆]³⁺ + HPO₄²⁻ ⇌ [Ru(HPO₄)(H₂O)₅]⁺ + H₂O.", "ωB97M-V": 26.4, "PBE0-D3(BJ)": 28.3, "r²SCAN-D4": 29.4, "LC-ωPBE-D3(BJ)": 26.4}, {"member": "In", "note": "[In(H₂O)₆]³⁺ + HPO₄²⁻ ⇌ [In(HPO₄)(H₂O)₅]⁺ + H₂O.", "ωB97M-V": 21.2, "PBE0-D3(BJ)": 22.6, "r²SCAN-D4": 23.0, "LC-ωPBE-D3(BJ)": 21.5, "CCSD(T)": 22.6}, {"member": "La", "note": "[La(H₂O)₉]³⁺ + HPO₄²⁻ ⇌ [La(HPO₄)(H₂O)₈]⁺ + H₂O.", "ωB97M-V": 11.1, "PBE0-D3(BJ)": 12.2, "r²SCAN-D4": 12.7, "LC-ωPBE-D3(BJ)": 11.1}, {"member": "Ce", "note": "[Ce(H₂O)₈]³⁺ + HPO₄²⁻ ⇌ [Ce(HPO₄)(H₂O)₈]⁺.", "ωB97M-V": 13.9, "PBE0-D3(BJ)": 14.1, "r²SCAN-D4": 15.9, "LC-ωPBE-D3(BJ)": 12.9}, {"member": "Bi", "note": "[Bi(H₂O)₈]³⁺ + HPO₄²⁻ ⇌ [Bi(H₂PO₄)(OH)(H₂O)₄]⁺ + 3 H₂O.", "ωB97M-V": 22.2, "PBE0-D3(BJ)": 23.1, "r²SCAN-D4": 22.2, "LC-ωPBE-D3(BJ)": 23.4, "CCSD(T)": 25.7}], "agreement": {"margin": 0.5, "all methods": {"on_each_member's_sign": {"agree": 14, "disagree": 0}, "on_each_pair's_order": {"agree": 79, "disagree": 2, "too_close_to_tell": 10}}, "PBE0-D3(BJ) against ωB97M-V": {"on_each_member's_sign": {"agree": 14, "disagree": 0}, "on_each_pair's_order": {"agree": 82, "disagree": 0, "too_close_to_tell": 9}, "mean_difference": 1.19, "mean_absolute_difference_as_percent_of_the_mean_size": 5.3, "mean_absolute_difference_in_changes_between_members_as_percent_of_their_mean_size": 10.4}, "r²SCAN-D4 against ωB97M-V": {"on_each_member's_sign": {"agree": 14, "disagree": 0}, "on_each_pair's_order": {"agree": 84, "disagree": 1, "too_close_to_tell": 6}, "mean_difference": 1.87, "mean_absolute_difference_as_percent_of_the_mean_size": 8.3, "mean_absolute_difference_in_changes_between_members_as_percent_of_their_mean_size": 13.7}, "LC-ωPBE-D3(BJ) against ωB97M-V": {"on_each_member's_sign": {"agree": 14, "disagree": 0}, "on_each_pair's_order": {"agree": 81, "disagree": 0, "too_close_to_tell": 10}, "mean_difference": 0.157, "mean_absolute_difference_as_percent_of_the_mean_size": 2.2, "mean_absolute_difference_in_changes_between_members_as_percent_of_their_mean_size": 11.1}, "CCSD(T) against ωB97M-V": {"on_each_member's_sign": {"agree": 5, "disagree": 0}, "on_each_pair's_order": {"agree": 9, "disagree": 1}, "mean_difference": 2.26, "mean_absolute_difference_as_percent_of_the_mean_size": 9.7, "mean_absolute_difference_in_changes_between_members_as_percent_of_their_mean_size": 39.5}}}, {"quantity": "the product's shortest bond from the centre to that ligand, in Å", "methods_and_checks": ["B3LYP-D4 in C-PCM water, with no outer waters. Each species' form was chosen by ωB97M-V, allowing for outer waters, and so needn't be its lowest without them, or in another method."], "members": [{"member": "Sc", "note": "In [Sc(HPO₄)(H₂O)₅]⁺.", "B3LYP-D4": 2.12}, {"member": "Ti", "note": "In [Ti(H₂PO₄)(OH)(H₂O)₄]⁺.", "B3LYP-D4": 2.051}, {"member": "V", "note": "In [V(H₂PO₄)(OH)(H₂O)₄]⁺.", "B3LYP-D4": 1.972}, {"member": "Cr", "note": "In [Cr(HPO₄)(H₂O)₅]⁺.", "B3LYP-D4": 1.901}, {"member": "Mn", "note": "In [Mn(H₂PO₄)(OH)(H₂O)₄]⁺.", "B3LYP-D4": 1.923}, {"member": "Co", "note": "In [Co(HPO₄)(H₂O)₅]⁺.", "B3LYP-D4": 1.871}, {"member": "Ga", "note": "In [Ga(H₂PO₄)(OH)(H₂O)₄]⁺.", "B3LYP-D4": 1.938}, {"member": "Y", "note": "In [Y(HPO₄)(H₂O)₈]⁺.", "B3LYP-D4": 2.269}, {"member": "Mo", "note": "In [Mo(HPO₄)(H₂O)₅]⁺.", "B3LYP-D4": 2.043}, {"member": "Ru", "note": "In [Ru(HPO₄)(H₂O)₅]⁺.", "B3LYP-D4": 1.973}, {"member": "In", "note": "In [In(HPO₄)(H₂O)₅]⁺.", "B3LYP-D4": 2.101}, {"member": "La", "note": "In [La(HPO₄)(H₂O)₈]⁺.", "B3LYP-D4": 2.531}, {"member": "Ce", "note": "In [Ce(HPO₄)(H₂O)₈]⁺.", "B3LYP-D4": 2.423}, {"member": "Bi", "note": "In [Bi(H₂PO₄)(OH)(H₂O)₄]⁺.", "B3LYP-D4": 2.326}]}]}